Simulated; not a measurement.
{"formula": "Mg3PtIn", "space_group": "C2/m", "property": "Bader charges", "method": {"name": "r²SCAN, with Bader's analysis of the density", "program": "our DFT code", "known_error": "In our tests on over 100 crystals, our DFT code's and VASP's mean charges of an element differed by 0.01 e in the median, and by about 0.3 e at most, in perchlorates, where our DFT code's match a calculation with all the electrons."}, "notes": ["Sites are numbered by element in the order of the structure's list, and are given only where an element's atoms differ by 0.05 e or more.", "A Bader charge is not an oxidation state: in a salt it's usually smaller, and in an alloy it also counts how the atoms share the space.", "Our own script averages the atoms' charges, and gives any maximum of the density on a bond between two like atoms of a non-metal or metalloid to those atoms.", "Electrons between the atoms, as in an electride, count as an atom's unless the density has a maximum there.", "The values leave out spin–orbit coupling."], "values": {"mean_charges_e": {"Mg": 1.49, "Pt": -2.9, "In": -1.58}, "charges_of_unlike_sites_e": {"Mg1": 1.52, "Mg2": 1.46, "Mg3": 1.5}, "mean_basin_volumes_Å3": {"Mg": 7.4, "Pt": 39.5, "In": 40.4}}, "structure": {"cell": {"a": 10.078, "b": 4.564, "c": 8.887, "beta": 92.44}, "sites": [["Mg", "4i", 0.0941, 0, 0.362], ["Mg", "4i", 0.1278, 0, 0.8947], ["Mg", "4i", 0.3865, 0, 0.3649], ["Pt", "4i", 0.2445, 0, 0.6184], ["In", "4i", 0.4113, 0, 0.8704]], "relaxed_in": "r²SCAN", "starting_structure": "a calculated one from the Alexandria database"}, "ground_state": {"method": "r²SCAN", "program": "our DFT code", "energy_above_hull_meV_per_atom": 68, "magnetic_order": "none"}, "run_times": {"this_property": ["Our DFT code, r²SCAN single point with Bader charges (10 atoms, 432 k-points): 17 s on 16 vCPUs (Intel Xeon)."]}}